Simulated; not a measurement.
{"formula": "In3Ga7", "space_group": "C2/m", "property": "optical response and colour of a metal", "method": {"name": "r²SCAN", "program": "dft", "known_error": "In our tests on 21 metals, its reflectance near 633 nm missed the measured one by 4 percentage points in the median, but by 19 to 28 in copper, TiN and AuAl₂, and in an earlier test by 38 in VN."}, "notes": ["The spectrum is that of independent particles, without local fields or spin–orbit coupling. The free electrons' damping isn't calculated, but taken as 0.1 eV. The transitions between bands are smeared by 0.1 eV, and their lifetimes, which would smooth peaks and dips, are left out.", "A reflectance is a flat surface's at normal incidence, and the colour is that of its mirror reflection in daylight. They and ε are means over polarisations. The film is free-standing and has that mean ε, and the sunlight is AM1.5G. The sphere is far smaller than the wavelength, and a value for a range is a mean over photon energy.", "The lowest plasmon is taken as the first energy at which ε₁ rises through zero with an ε₂ under 2, or under 5 if that zero is sharp. The strongest peak of energy loss can lie far higher. Over 8 eV ε₁ often grazes zero, so the plasmon can be many eV wide, and another zero could have counted. Its energy hasn't been tested against measurement."], "caution": "The crystal's structure or ground state is in some doubt; see the notes after the results.", "values": {"unscreened_plasma_energy_of_free_electrons_eV": 7.44, "least_unscreened_plasma_energy_over_polarisations_eV": 6.32, "polarisation_of_plasmon_and_onset": "in the direction in which the crystal conducts best", "lowest_plasmon_eV": 12.63, "interband_onset_eV": null, "reflectance_percent": {"450 nm": 89, "550 nm": 89, "633 nm": 89, "650 nm": 89}, "permittivity_at_633_nm": {"ε1": -46, "ε2": 21}, "interband_ε2": {"0.5 eV": 181, "0.75 eV": 128, "1 eV": 120, "1.25 eV": 70, "1.5 eV": 45, "2 eV": 19, "3 eV": 5.9, "5 eV": 1.8}, "plasmonic_quality_−ε1/ε2_at_633_nm": 2.2, "colour_CIELAB": {"L*": 95, "a*": 0, "b*": 0, "C*": 0}, "sunlight_absorbed_by_an_opaque_piece_percent": 12, "daylight_through_a_10_nm_film_percent": 11, "width_of_hyperbolic_range_eV": 0.0, "absorption_of_a_small_sphere_in_water_um2_per_um3": {"400 to 700 nm": 3.6, "700 to 1350 nm": 0.93}, "mean_interband_ε2_from_800_to_2500_nm": 104}, "structure": {"cell": {"a": 10.789, "b": 4.7, "c": 8.87, "beta": 109.64}, "sites": [["In", "2a", 0, 0, 0], ["In", "4i", 0.2332, 0, 0.8088], ["Ga", "2c", 0, 0, 0.5], ["Ga", "4i", 0.1931, 0, 0.3518], ["Ga", "4i", 0.411, 0, 0.1285], ["Ga", "4i", 0.4181, 0, 0.5915]], "relaxed_in": "r²SCAN", "starting_structure": "a calculated one from the Alexandria database"}, "ground_state": {"method": "r²SCAN", "program": "dft", "energy_above_hull_meV_per_atom": 91, "magnetic_order": "none"}, "notes_on_the_results": {"notes": ["The free electrons' plasma energy is 7.44 eV (8.5 along b, 7.3 at 30° from a and 6.3 at 49° from c). The plasmon is given for light polarised in the direction in which the crystal conducts best. With the transitions between bands, the lowest plasmon lies at 12.63 eV, where that polarisation's ε₁ rises through zero and ε₂, with the free electrons' part, is 0.10.", "For light polarised in the direction in which the crystal conducts best, the ε₂ of the transitions between bands is already over 1 at 0.3 eV, the lowest energy that is looked at, so no onset is given. A clear window, in which it stays under 1 just above the plasmon, is looked for only where the plasmon lies under 5 eV.", "At 633 nm, depending on the polarisation, the reflectance runs from 86 to 92%, a contrast of 6 points.", "The absorption of a small sphere of it in water has no strong, clear peak between 0.5 and 5 eV, but rises to 76 μm² per μm³ by 5 eV. The sphere's plasmon needs ε₁ near −3.5 and a small ε₂.", "From 0.73 eV to 0.84 eV, ε₁ is negative for one polarisation and positive for another. But to count as hyperbolic it has to be larger in size than ε₂ in both, and no such range is 0.05 eV wide. Within that stretch it comes nearest at 0.80 eV, where ε is −167 + 135i along b and 13 + 169i at 49° from a.", "The remaining notes are on the crystal's structure and ground state.", "Started from a learned potential's guess instead, DFT relaxes the crystal into another form, with space group C2/m and 21.58 Å³ per atom, which is 6 meV per atom lower, and which the energy above the hull doesn't count."]}, "run_times": {"this_property": ["r²SCAN single point with independent-particle optics (10 atoms, 288 k-points, 128 bands, k·p interpolation between the k-points): 64 s on 16 vCPUs (AMD EPYC)."]}}